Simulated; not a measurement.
{"formula": "Ba2YSbO6", "space_group": "Fm-3m", "property": "Bader charges", "method": {"name": "r²SCAN, with Bader's analysis of the density", "program": "our DFT code", "known_error": "In our tests on over 100 crystals, our DFT code's and VASP's mean charges of an element differed by 0.01 e in the median, and by about 0.3 e at most, in perchlorates, where our DFT code's match a calculation with all the electrons."}, "notes": ["A Bader charge is not an oxidation state: in a salt it's usually smaller, and in an alloy it also counts how the atoms share the space.", "Our own script averages the atoms' charges, and gives any maximum of the density on a bond between two like atoms of a non-metal or metalloid to those atoms.", "The values leave out spin–orbit coupling.", "The remaining notes are on the crystal's structure and ground state.", "The gap in r²SCAN is typically 20 to 30% too narrow, by our tests."], "structure": {"cell": {"a": 8.434}, "sites": [["Ba", "8c", 0.25, 0.25, 0.25], ["Y", "4a", 0, 0, 0], ["Sb", "4b", 0.5, 0.5, 0.5], ["O", "24e", 0.2639, 0, 0]], "relaxed_in": "r²SCAN", "starting_structure": "a calculated one from the Materials Project"}, "values": {"mean_charges_e": {"Ba": 1.58, "Y": 2.22, "Sb": 3.05, "O": -1.41}, "mean_basin_volumes_Å3": {"Ba": 22.8, "Y": 11.7, "Sb": 8.7, "O": 14.0}}, "ground_state": {"method": "r²SCAN", "program": "our DFT code", "energy_above_hull_meV_per_atom": 0, "magnetic_order": "none"}, "notes_on_the_results": {"notes": ["The remaining notes are on the crystal's structure and ground state.", "The crystal's relaxation began in space group Pn-3 with 40 atoms in the primitive cell, and ended within 0.03 Å of the higher symmetry of space group Fm-3m."]}, "run_times": {"this_property": ["Our DFT code, r²SCAN single point with Bader charges (10 atoms, 7×7×7 k-mesh): 11 s on 4 vCPUs (AMD EPYC)."]}}